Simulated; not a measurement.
{"formula": "TaRu3", "space_group": "R-3m", "property": "orbital make-up of the electronic states", "method": {"name": "r²SCAN, with Löwdin's projections of the states", "program": "our DFT code", "known_error": "In our tests on 61 crystals, our DFT code and VASP agreed within 0.05 eV on a centre and 1 point on a share nine times in ten, but another choice of orbitals often changes a share by 10 to 60% of itself, and typically moves a centre by 0.1 eV, or by 0.3 for an early metal's d and 0.7 for a metal's p."}, "notes": ["Our DFT code projects the states on free atoms' orbitals, made orthogonal by Löwdin's method, and our own script averages over energy, so counts and shares are approximate.", "A shell's centre is the mean energy of the middle 80% of its filled states, over all its element's atoms, and its marks are the means around their 10% and 90% points. Its count includes its share of the bonds, so a formally empty shell has one too.", "Energies are from the Fermi level, and states are counted down to −12 eV, or −17 for Ta 5d. A shell may have gaps between its marks, so its centre is a mean and needn't be a level. Weight in a distant band can pull a mark far out, and the centre too.", "Densities of states are of both spins, and are converged to about 5%, except beside narrow peaks and in dips. Those at the Fermi level are averaged over about 0.1 eV, so beside a steep edge they take in its tail.", "The rest of the states lies in shells that aren't named, such as most elements' outer s, or in no orbital, as between the atoms. Most metals' empty p shells aren't projected on, so their neighbours' counts and shares take in part of that weight.", "These states are calculated without spin–orbit coupling, which would split Ta 5d."], "values": {"filled_shells": {"Ta 5d": {"electrons_per_atom": 3.8, "centre_eV": -2.86, "lower_mark_eV": -5.2, "upper_mark_eV": -0.6}, "Ru 4d": {"electrons_per_atom": 7.2, "centre_eV": -2.7, "lower_mark_eV": -5.0, "upper_mark_eV": -0.6}}, "states_at_the_fermi_level_per_eV_per_atom": 1.09, "mean_states_per_eV_per_atom_in_ranges_from_the_fermi_level": {"−1.5 to 0 eV": 1.29, "−0.3 to 0 eV": 1.19, "0 to 0.3 eV": 0.95, "0 to 1.5 eV": 0.65}, "shares_at_the_fermi_level_percent": {"Ru 4d": 78, "Ta 5d": 13, "the rest": 9}, "states_at_the_fermi_level_per_eV_per_atom_of_its_element": {"Ta 5d": 0.55, "Ru 4d": 1.13}}, "structure": {"cell": {"a": 5.517, "c": 19.825}, "sites": [["Ta", "3a", 0, 0, 0], ["Ta", "6c", 0, 0, 0.2252], ["Ru", "9e", 0.5, 0, 0], ["Ru", "18h", 0.1665, 0.8335, 0.1124]], "relaxed_in": "r²SCAN", "starting_structure": "a calculated one from the Alexandria database"}, "ground_state": {"method": "r²SCAN", "program": "our DFT code", "energy_above_hull_meV_per_atom": 67, "magnetic_order": "none"}, "notes_on_the_results": {"notes": ["Within 1.5 eV of the Fermi level the density of states, per eV and atom and averaged over about 0.1 eV, is highest (1.77) at −1.40 eV. Within 1.5 eV of the Fermi level it is lowest (0.40) at +1.15 eV."]}, "run_times": {"this_property": ["Our DFT code, r²SCAN single point with density of states (12 atoms, 8×8×8 k-mesh, 14×14×14 k-mesh for the density of states): 30 s on 16 vCPUs (AMD EPYC)."]}}